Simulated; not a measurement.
{"fragment": "MoO(OH)", "formula": "MoHO2", "face": "β-Mo₂N(001)", "about": "Part of a network of reactions for the thermal atomic layer deposition of Mo2N on itself. The slab was cut from the crystal at rev-vdW-DF2's lattice (a = 4.244, c = 7.987 Å), and is 10.3 Å thick, with its lowest 67% of atoms held and Mo and N outermost. In rev-vdW-DF2 it had the lowest surface energy of 12 endings with the film's own formula, of 8 low-index faces that aren't polar, each in its smallest cell. In rev-vdW-DF2's tests of this slab with Cl, CO and an adatom, a finer k-mesh than the energies' moved an energy of adsorption by up to 0.03 eV (1.3%), a wider cell (where the site was the same) by 0.01 eV (0.4%), and more held layers by 0.01 eV (0.6%), where the percentages are of those energies' mean size. In rev-vdW-DF2 3.5% of the bulk crystal's phonon modes are imaginary, down to 125i cm⁻¹, so it may distort, though this slab didn't. By that functional's static energies this ending would take up more N wherever the film is stable, so a lone fragment here binds to a face that would probably be partly covered. Vibrations are taken on a rigid slab, so by the reduced mass the stretch of a bond to one of its N, other than H's, can be a quarter or more too low. The film is taken to be this form of the crystal, though it may grow in another, or be amorphous.", "method": "Plane-wave PAW DFT. rev-vdW-DF2 made the structures and vibrations, from starts that learned potentials proposed, and r²SCAN+rVV10, optB88-vdW and RPBE are single points on those structures. optB88-vdW is close kin to rev-vdW-DF2, so their agreement shows little, and RPBE has no dispersion, so it binds large fragments too weakly. A star marks what is adsorbed. Each fragment is alone in its cell on a clean face, where a film that grows is crowded and rough. Energies are electronic, with no zero-point energy unless they say so. The slab is Mo72N36, with its lowest 72 atoms held, in a cell of 1.08 nm² by 25 Å, with a dipole correction. Its k-mesh is 2×2 shifted for structures and 3×3 shifted for energies, which are extrapolated from a Gaussian smearing of 0.2 eV. Each energy had a search for lower electronic states. rev-vdW-DF2's also tested for a magnet, and the other methods have spin only where it found one. Free molecules and solids were relaxed in rev-vdW-DF2 too, in cells and meshes of their own, and each method has one cutoff for them and the slab. Atoms count as bonded within 1.22 times the sum of their covalent radii plus 0.1 Å, and hollows of different stacking aren't told apart. Wavenumbers are with the slab held still, so by the reduced mass the stretch of a bond to one of its atoms is too low, by up to about half where that atom is much the lighter.", "search": "The learned potential PET-MAD relaxed 112 starts, which were made by docking it at random sites. It then tried 64 changes to the lowest. Another learned potential relaxed 144 more starts. DFT relaxed 2 of the proposed structures.", "known_errors": ["Against 9 binding energies of H, O and small molecules on Ru, Rh and Ir, derived from measurements, the mean absolute error was 0.33 eV (29% of the mean size) in rev-vdW-DF2, 0.49 (43%) in r²SCAN+rVV10, 0.33 (29%) in optB88-vdW and 0.29 (25%) in RPBE. In rev-vdW-DF2, all of them were too strong. RPBE's error is mostly that of NH₃ and two alkanes, which it binds too weakly or not at all. In rev-vdW-DF2, 7 differences between them of over 0.2 eV (0.61 on average) were 25% off, and 100% had the right sign. So rev-vdW-DF2 missed our pass mark (0.2 eV and 25%, with differences under 50% off and 85% right in sign). Trends between faces are barely tested. No measured case had a halogen, a precursor or a large ligand, or was on Mo or a compound.", "In all 26 whole reactions that were checked against tabulated enthalpies (of metal halides, carbonyls and RuO₄), all four methods put the way from the gaseous precursor to the film too far uphill, by a mean 1.6 to 1.9 eV a molecule (47% to 57% of the mean size). Their spread doesn't show this error, and how it's shared among the steps is unknown.", "A random 75 early fragments were searched again, about three times as hard and from another seed. In rev-vdW-DF2 that found a state over 0.1 eV lower (3% of a mean formation energy) in 6 of them, by at most 0.8 eV. The larger ones among them had had about 50 to 65 starts on PET-MAD, where later ones have 112."], "formation_energy_eV": {"reaction": "Mo(solid) + 2 H2O(g) → MoO(OH)* + 1.5 H2(g)", "rev-vdW-DF2": -2.01, "r²SCAN+rVV10": -2.12, "optB88-vdW": -2.21, "RPBE": -1.17, "range": "1.04 eV, 55% of their mean size (0.20 eV without RPBE)", "signs": "agree"}, "in_rev-vdW-DF2": {"bonded": "Mo to 4 Mo; O to 1 Mo (×2)", "bonds_to_the_slab_Å": {"Mo1–Mo(s)": [2.61, 2.65, 2.74, 2.8], "O2–Mo(s)": [2.17], "O4–Mo(s)": [2.04]}, "own_bonds_Å": {"Mo1–O2": 2.02, "O2–H3": 0.97, "Mo1–O4": 1.82}, "bader_charge_e": -0.7, "bader_charges_e": {"Mo1": 0.87, "O2": -1.17, "H3": 0.57, "O4": -0.97}, "work_function_eV": {"clean": 4.15, "with_it": 3.99}, "d_band_centre_of_the_bonded_atoms_when_clean_eV": -0.3, "largest_move_of_a_slab_atom_Å": 0.14, "wavenumbers_cm-1": "112 141 182 193 257 310 334 396 550 654 732 3665", "poses_and_their_eV_above_it_on_the_structures_mesh": [["Mo to 4 Mo; O to 1 Mo (×2)", 0.0], ["Mo to 4 Mo; O to 1 Mo (×2)", 0.16]], "structure_Å": "Mo1 0.00 0.00 1.50; O2 1.39 1.42 1.89; H3 1.32 2.26 2.37; O4 -1.30 -1.24 1.75; Mo(s) -1.51 -1.45 -0.26; Mo(s) 1.51 1.55 -0.27; Mo(s) -1.40 1.46 -0.22; Mo(s) 1.41 -1.37 -0.21"}, "run_times": ["a search for a fragment's poses with the learned potential PET-MAD (112 atoms): 1,250 s on 16 vCPUs (AMD EPYC).", "relaxations with a learned potential, and not DFT (112 atoms): 21 s on one shared H100.", "rev-vdW-DF2 relaxation of a slab, 3 runs (108 to 112 atoms): 56 to 475 s each on 16 vCPUs (AMD EPYC, Intel Xeon).", "rev-vdW-DF2 single point on a slab, with a search for lower electronic states, 3 runs (108 to 112 atoms): 35 to 672 s each on 16 vCPUs (AMD EPYC, Intel Xeon).", "r²SCAN+rVV10 single point on a slab, with a search for lower electronic states, 2 runs (108 to 112 atoms): 332 to 436 s each on 16 vCPUs (Intel Xeon).", "optB88-vdW single point on a slab, with a search for lower electronic states, 2 runs (108 to 112 atoms): 62 to 247 s each on 16 vCPUs (AMD EPYC, Intel Xeon).", "RPBE single point on a slab, with a search for lower electronic states, 2 runs (108 to 112 atoms): 65 to 180 s each on 16 vCPUs (AMD EPYC, Intel Xeon).", "rev-vdW-DF2 force constants of an adsorbate by finite differences in the DFT code (112 atoms): 884 s on 16 vCPUs (Intel Xeon)."]}